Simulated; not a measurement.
{"formula": "CaCo2Sn2", "space_group": "C2/m", "property": "altermagnetism and spin splitting", "method": {"name": "r²SCAN", "program": "dft", "known_error": "Its classing of a given order agreed with a second analysis for all 137 antiferromagnets in our tests, so it is as sure as the calculated order and structure."}, "notes": ["These values belong to the calculated collinear order, which may well not be the real one, and another order would have others.", "The values leave out spin–orbit coupling.", "The remaining notes are on the crystal's structure and ground state.", "r²SCAN puts the magnetic metals Cr, Fe and Co too low in energy beside many of their compounds, so one that has been made can seem unstable, most of all where that element is among its competing phases.", "r²SCAN can give a metal moments that are too large, or that the real one lacks, and can choose the wrong order."], "caution": "The crystal's structure or ground state is in some doubt; see the notes after the results.", "structure": {"cell": {"a": 6.305, "b": 6.246, "c": 10.419, "beta": 92.25}, "sites": [["Ca", "4i", 0.2474, 0, 0.2431], ["Co", "4g", 0, 0.2246, 0], ["Co", "4i", 0.2625, 0, 0.6299], ["Sn", "4h", 0, 0.2483, 0.5], ["Sn", "4i", 0.2626, 0, 0.8749]], "relaxed_in": "r²SCAN", "starting_structure": "a calculated one from the Alexandria database"}, "values": {"is_altermagnet": false, "largest_spin_moment_within_a_sphere_μB": 1.62}, "ground_state": {"method": "r²SCAN", "program": "dft", "energy_above_hull_meV_per_atom": 219, "magnetic_order": "antiferromagnetic"}, "notes_on_the_results": {"notes": ["In the calculated order, spins are parallel out to 2.81 Å, and opposed in all of the Co1–Co1 pairs at 3.17 Å and in none at 3.44 Å. An element's sites are numbered as they come in the structure. The real crystal's pattern can be another.", "It isn't an altermagnet, since a translation takes one spin's atoms to the other's, which makes the two spins' bands the same at every k-point. None of the orders that were searched is one.", "The remaining notes are on the crystal's structure and ground state.", "The crystal's relaxation began in space group P4/nmm with 10 atoms in the primitive cell, and didn't keep that symmetry.", "Another structure of this formula, one built by analogy with a form of CaCo₂Ge₂, in space group I4/mmm, lies 31 meV per atom below the crystal."]}}